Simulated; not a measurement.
{"formula": "Al(NH3)2Br3", "space_group": "C2/m", "property": "electric field gradients and quadrupole couplings", "method": {"name": "r²SCAN+rVV10", "program": "dft", "known_error": "In our tests on 74 crystals, 83 quadrupole couplings of various elements lay typically 10% from the measured ones, and within 25% four times in five, though small ones can be far off."}, "notes": ["The gradients are for atoms at rest. Vzz is the tensor's principal value of largest size. A coupling is the size of eQVzz/h, for the isotope's tabulated quadrupole moment Q (Stone, IAEA, INDC(NDS)-0833, 2021). A site's number counts its element's sites in the structure's order.", "Our tests had no ²H, and no ¹⁴N in a molecule. Where water or a CH₃, NH₃ or NH₄ group turns, a measured coupling is an average, and can be far smaller.", "The remaining notes are on the crystal's structure and ground state.", "The gap in r²SCAN+rVV10 is typically 20 to 30% too narrow, by our tests."], "caution": "Some of these results are doubtful; see the notes after them.", "structure": {"cell": {"a": 11.295, "b": 5.18, "c": 7.501, "beta": 130.97}, "sites": [["Al", "2a", 0, 0, 0], ["N", "4i", 0.007, 0, 0.744], ["H", "4i", 0.1024, 0, 0.419], ["H", "8j", 0.065, 0.1588, 0.7535], ["Br", "2b", 0, 0.5, 0], ["Br", "4i", 0.2894, 0, 0.2907]], "relaxed_in": "r²SCAN+rVV10", "starting_structure": "a calculated one, made by putting other elements into a structure from the Materials Project or the Crystallography Open Database and relaxing it with the learned potential PET-OMat"}, "values": {"sites": {"Al": {"Vzz_1e21_V_per_m2": -4.69, "asymmetry": 0.88, "isotope": "27Al", "quadrupole_coupling_size_MHz": 16.6, "highest_NQR_line_MHz": 4.48}, "N": {"Vzz_1e21_V_per_m2": -4.1, "asymmetry": 0.07, "isotope": "14N", "quadrupole_coupling_size_MHz": 2.02, "highest_NQR_line_MHz": 1.55}, "H1": {"Vzz_1e21_V_per_m2": 3.39, "asymmetry": 0.04, "isotope": "2H", "quadrupole_coupling_size_MHz": 0.234, "highest_NQR_line_MHz": 0.178}, "H2": {"Vzz_1e21_V_per_m2": 3.21, "asymmetry": 0.05, "isotope": "2H", "quadrupole_coupling_size_MHz": 0.222, "highest_NQR_line_MHz": 0.169}, "Br1": {"Vzz_1e21_V_per_m2": 33.1, "asymmetry": 0.11, "Vzz_axis": "along b (towards a neighbouring Al)", "isotope": "79Br", "quadrupole_coupling_size_MHz": 247, "highest_NQR_line_MHz": 124}, "Br2": {"Vzz_1e21_V_per_m2": 21.4, "asymmetry": 0.09, "Vzz_axis": "towards a neighbouring Al", "isotope": "79Br", "quadrupole_coupling_size_MHz": 159, "highest_NQR_line_MHz": 79.8}}}, "ground_state": {"method": "r²SCAN+rVV10", "program": "dft", "energy_above_hull_meV_per_atom": 15, "magnetic_order": "none"}, "notes_on_the_results": {"notes": ["By Löwdin's projections, Br1's p orbital along the axis of Vzz holds 1.61 electrons, and the two across it 1.94 each on average; Br2's p orbital along the axis of Vzz holds 1.69 electrons, and the two across it 1.92 each on average. These counts move charge from anions to cations, so they compare only between sites with like neighbours, and to about 0.03 electron. In our tests such counts followed large changes of a gradient, but not always those of about 10%.", "Where the asymmetry is near 1, Vzz's sign and axis say little.", "The remaining notes are on the crystal's structure and ground state.", "The crystal lies 15 meV per atom above another structure of this formula, one built by analogy with a form of ScN₂H₆Br₃, in space group P-1."]}, "run_times": {"this_property": ["r²SCAN+rVV10 single point with electric field gradients (12 atoms, 245 k-points): 8 s on 16 vCPUs (Intel Xeon).", "r²SCAN+rVV10 single point (12 atoms, 245 k-points): 5 s on 16 vCPUs (AMD EPYC).", "Together these used 3.5 vCPU-minutes."]}}